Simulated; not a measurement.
{"material": "amorphous SiO₂/largely crystalline HfO₂ with an oxide layer of 75% Pa and 25% In", "family": "dipole layers between amorphous silica and largely crystalline hafnia", "design": {"dopant": "In", "codopant": "Pa", "share": 75}, "added_cations_1e14_per_cm2": {"In": 1.81, "Pa": 5.44}, "method": "Learned potentials made this structure. NEP89 quenched the two films, and PET-MAD relaxed them, and then, with every mass set to 25 u, melted the middle of the stack at 5000 K, held it at 3200 K for 4.5 ps, cooled it to 1400 K in 9 ps and then to 100 K, and relaxed it. r²SCAN at 500 eV (PAW, Γ point, dipole correction) then relaxed it for up to 12 steps, towards 0.12 eV/Å. Atoms tagged 0 stayed where the potentials put them, and those tagged 2 moved as one body. The undoped stacks' and crystalline oxides' values were calculated beforehand in the DFT code, with the same PAW files. A threshold shift is the vacuum step of a blank, which is the same stack with a layer of HfO₂, less this stack's.", "check_against_measurements": "This method missed its check: for six elements, differences between mean shifts were 0.32 V off, where 0.25 was allowed and predicting no change gives 0.44. That supports a large change's direction, and not its size. The other quantities are unchecked. No measured shift was compared for In. No measured shift was compared for Pa.", "limits": "There is no silicon channel, gate metal or fixed charge, and the layer was put at the interface by hand. The potentials have no explicit long-range electrostatics. PET-MAD's energies favour large dipoles more than r²SCAN's do, so it probably exaggerates differences between layers. The slab's free faces can set its gap. The melt's height is fixed by an assumed volume for each oxide, which the added thickness mostly repeats.", "note": "This is one small glass. Its step scatters from glass to glass by 0.6 to 1.2 V, depending on the layer, so only the mean of many is a prediction. A state's shares are as the DFT code divides it among the atoms, and another division would give other shares.", "zero_of_the_shifts": "The blank only adds HfO₂ to HfO₂, which should shift nothing, yet its vacuum step lies 0.26 ± 0.05 V from that of the stack with no layer, for an unknown cause. So the zero of these shifts is unsure by about that much, and those from the blank were mostly more negative than the measured ones. This layer's mean shift is negative from the blank and positive from the stack with no layer, so the calculation doesn't show which way it moves a threshold.", "threshold_shift_of_all_cells_V": {"mean": -0.176, "standard_error": 0.06, "cells": 127, "mean_from_the_stack_with_no_layer": 0.085}, "r2SCAN": {"vacuum_step_hafnia_less_silica_eV": -0.613, "slab_gap_eV": 2.733, "highest_filled_state_shares": {"O": 0.95, "Si": 0.0, "Hf": 0.05, "Pa": 0.0, "In": 0.0}, "lowest_empty_state_shares": {"O": 0.12, "Si": 0.0, "Hf": 0.0, "Pa": 0.87, "In": 0.01}, "threshold_shift_V": -0.946, "largest_force_left_eV_per_angstrom": 0.088, "dopants": {"In": {"effective_coordination_number": 4.86, "oxygen_bond_angstrom": 2.116, "share_of_its_oxygens_on_Si": 0.18, "share_of_its_oxygens_on_Hf": 0.64}, "Pa": {"effective_coordination_number": 4.94, "oxygen_bond_angstrom": 2.145, "share_of_its_oxygens_on_Si": 0.44, "share_of_its_oxygens_on_Hf": 0.44}}, "Si_O_Si_bridges": 41, "oxygens_on_one_Si": 14, "O_O_bonds": 0}, "structure_from_the_learned_potentials": {"cell_angstrom": [10.5, 10.5, 30.0], "elements": "O O Si O O O O Si Si O O Si O O O Si O O Si Si Si O O Si O O O Si O O Si Si O O O O O Si Si O O O Si Si O O Si O O Si O O O O O O O O O Si O Si Si O O O O Si Si O O Si O Hf O Hf O Hf Hf O O Hf Hf O O O O Hf O O O O O O O Hf O Hf O Hf O Hf O O Hf O O Hf O O O Hf O Hf O O O O O Hf O O O Hf O O O O Hf Hf O Hf Hf Hf O O O Hf O O O O O Hf Pa O Pa Pa O O O O O Pa O O In O O Pa O Pa O O O O In O O O", "tags": "01110100010100111001001000001100110001001010111011101010000110101111011111221112112122221122211211111212211122222222111112111212122112122221122211111111111111111111111111", "positions_angstrom": [[2.293, 9.936, 7.367], [8.492, 9.35, 12.388], [4.251, 9.878, 14.632], [2.908, 5.122, 11.005], [10.026, 10.475, 7.572], [9.527, 6.981, 12.599], [7.614, 9.796, 6.263], [3.198, 8.731, 6.773], [0.568, 2.601, 8.84], [3.31, 1.982, 12.211], [9.346, 1.275, 5.475], [3.973, 0.554, 11.772], [1.461, 1.271, 8.848], [9.196, 4.045, 5.607], [7.582, 2.651, 11.441], [6.662, 6.328, 9.954], [4.317, 8.253, 14.74], [6.15, 9.936, 8.419], [1.002, 10.329, 8.266], [8.724, 1.694, 10.831], [3.392, 6.002, 7.649], [3.493, 7.612, 7.925], [9.577, 1.176, 12.103], [0.441, 7.893, 5.972], [5.853, 1.203, 6.457], [0.282, 7.858, 7.614], [1.754, 5.787, 7.715], [6.083, 5.442, 6.914], [7.466, 7.495, 10.771], [5.289, 0.521, 10.822], [0.398, 6.431, 8.424], [9.341, 2.633, 6.396], [7.413, 4.959, 10.37], [5.148, 3.722, 10.785], [2.081, 8.043, 5.7], [0.166, 2.857, 7.298], [4.703, 9.292, 6.291], [4.282, 4.937, 10.19], [6.062, 10.117, 6.802], [10.09, 9.16, 5.391], [2.567, 2.849, 17.105], [6.029, 2.026, 8.918], [9.764, 10.248, 12.848], [9.2, 10.286, 6.167], [0.901, 9.355, 9.6], [1.385, 3.763, 9.53], [1.624, 9.207, 11.055], [9.614, 5.577, 7.829], [0.632, 9.607, 12.267], [6.666, 3.955, 11.432], [9.733, 2.398, 9.775], [6.267, 6.156, 8.357], [4.427, 10.253, 13.087], [4.55, 5.86, 6.448], [2.892, 10.181, 10.96], [10.116, 6.56, 5.46], [7.469, 5.895, 6.141], [5.995, 3.833, 6.918], [8.076, 2.392, 7.376], [6.323, 0.574, 9.604], [5.4, 0.146, 15.504], [9.087, 5.544, 6.252], [1.074, 2.569, 16.433], [3.85, 4.76, 8.618], [2.022, 7.72, 11.588], [0.838, 4.584, 12.14], [5.129, 6.3, 10.561], [1.339, 4.895, 10.644], [6.465, 2.39, 7.4], [7.873, 0.516, 10.082], [0.522, 6.176, 10.004], [8.13, 7.776, 12.295], [8.017, 9.798, 19.053], [8.086, 0.741, 20.474], [4.592, 0.473, 22.599], [8.084, 1.735, 24.178], [9.803, 1.86, 20.776], [8.053, 5.935, 20.408], [2.8, 3.301, 19.284], [6.33, 2.886, 24.607], [2.858, 1.853, 20.739], [6.413, 3.308, 19.094], [9.83, 4.32, 23.076], [2.931, 4.547, 20.938], [4.591, 5.723, 22.594], [9.837, 0.444, 24.552], [1.081, 0.478, 22.595], [4.586, 6.982, 24.176], [1.248, 7.949, 14.961], [6.335, 7.108, 20.613], [9.84, 8.136, 24.605], [8.087, 8.451, 22.792], [4.589, 8.45, 22.787], [9.701, 7.17, 20.563], [8.062, 4.609, 18.885], [4.585, 1.735, 24.178], [3.494, 5.598, 13.687], [4.557, 5.884, 20.435], [0.568, 1.073, 16.782], [0.728, 5.624, 16.977], [7.986, 7.29, 18.601], [1.082, 1.735, 24.177], [2.722, 5.722, 16.697], [1.081, 3.202, 22.786], [1.083, 6.986, 24.172], [6.051, 6.132, 15.785], [9.746, 4.548, 20.881], [9.799, 3.282, 19.235], [6.341, 0.444, 24.55], [4.584, 3.197, 22.784], [2.833, 5.693, 24.538], [9.837, 9.572, 23.079], [8.08, 5.728, 22.595], [2.832, 4.316, 23.073], [8.081, 3.201, 22.788], [1.076, 5.726, 22.592], [6.305, 9.845, 20.957], [9.493, 8.903, 16.942], [2.818, 9.859, 20.935], [9.751, 8.589, 19.096], [4.587, 9.823, 19.028], [2.834, 8.133, 24.604], [4.471, 1.993, 18.799], [4.586, 0.732, 20.514], [6.328, 4.577, 20.88], [6.335, 5.693, 24.551], [4.6, 7.284, 18.79], [6.334, 8.134, 24.609], [2.863, 8.675, 19.226], [6.34, 9.568, 23.081], [8.092, 0.477, 22.597], [1.038, 0.713, 20.503], [6.331, 8.608, 19.244], [6.333, 4.32, 23.078], [2.819, 8.601, 17.176], [9.832, 2.887, 24.605], [2.834, 0.444, 24.546], [8.086, 6.983, 24.18], [2.833, 2.884, 24.603], [2.77, 7.108, 20.459], [9.847, 9.843, 20.884], [1.086, 8.452, 22.782], [9.831, 5.694, 24.548], [2.837, 9.568, 23.078], [0.892, 9.685, 16.031], [0.969, 5.323, 14.76], [4.563, 1.846, 16.493], [4.252, 7.065, 16.594], [1.045, 2.175, 19.091], [6.459, 4.55, 12.885], [10.002, 10.255, 14.434], [6.216, 8.471, 17.057], [1.35, 2.612, 14.823], [7.863, 7.484, 16.287], [2.887, 0.066, 15.261], [7.102, 7.473, 13.526], [5.525, 6.144, 13.673], [8.156, 2.101, 18.896], [0.596, 7.183, 18.275], [2.694, 3.587, 13.534], [4.588, 4.549, 18.916], [1.059, 6.683, 13.254], [6.306, 1.871, 20.587], [10.471, 3.638, 16.989], [4.275, 3.016, 14.735], [9.337, 6.202, 16.173], [0.986, 6.018, 20.487], [1.067, 9.746, 18.969], [6.126, 2.941, 17.06], [1.145, 4.695, 18.881]]}, "structure_after_r2SCAN": {"cell_angstrom": [10.5, 10.5, 30.0], "elements": "O O Si O O O O Si Si O O Si O O O Si O O Si Si Si O O Si O O O Si O O Si Si O O O O O Si Si O O O Si Si O O Si O O Si O O O O O O O O O Si O Si Si O O O O Si Si O O Si O Hf O Hf O Hf Hf O O Hf Hf O O O O Hf O O O O O O O Hf O Hf O Hf O Hf O O Hf O O Hf O O O Hf O Hf O O O O O Hf O O O Hf O O O O Hf Hf O Hf Hf Hf O O O Hf O O O O O Hf Pa O Pa Pa O O O O O Pa O O In O O Pa O Pa O O O O In O O O", "tags": "01110100010100111001001000001100110001001010111011101010000110101111011111221112112122221122211211111212211122222222111112111212122112122221122211111111111111111111111111", "positions_angstrom": [[2.293, 9.936, 7.367], [8.31, 9.39, 12.4], [3.929, 10.006, 14.605], [2.897, 5.021, 11.023], [10.026, 10.475, 7.572], [9.342, 7.012, 12.555], [7.614, 9.796, 6.263], [3.198, 8.731, 6.773], [0.568, 2.601, 8.84], [3.202, 2.128, 12.083], [9.346, 1.275, 5.475], [3.855, 0.672, 11.742], [1.461, 1.271, 8.848], [9.196, 4.045, 5.607], [7.622, 2.677, 11.454], [6.612, 6.338, 9.953], [3.933, 8.383, 14.651], [6.15, 9.936, 8.419], [1.002, 10.329, 8.266], [8.704, 1.687, 10.792], [3.392, 6.002, 7.649], [3.493, 7.612, 7.925], [9.603, 1.117, 12.008], [0.441, 7.893, 5.972], [5.853, 1.203, 6.457], [0.282, 7.858, 7.614], [1.754, 5.787, 7.715], [6.083, 5.442, 6.914], [7.353, 7.567, 10.718], [5.165, 0.529, 10.78], [0.398, 6.431, 8.424], [9.341, 2.633, 6.396], [7.405, 5.008, 10.417], [5.183, 3.69, 10.749], [2.081, 8.043, 5.7], [0.166, 2.857, 7.298], [4.703, 9.292, 6.291], [4.27, 4.881, 10.192], [6.062, 10.117, 6.802], [10.09, 9.16, 5.391], [2.179, 2.92, 16.994], [6.029, 2.026, 8.918], [9.644, 10.215, 12.805], [9.2, 10.286, 6.167], [0.871, 9.346, 9.592], [1.336, 3.797, 9.522], [1.557, 9.175, 11.061], [9.614, 5.577, 7.829], [0.456, 9.406, 12.256], [6.671, 3.956, 11.442], [9.713, 2.382, 9.738], [6.267, 6.156, 8.357], [4.287, 10.453, 13.11], [4.55, 5.86, 6.448], [2.726, 10.261, 11.042], [10.116, 6.56, 5.46], [7.469, 5.895, 6.141], [5.995, 3.833, 6.918], [8.076, 2.392, 7.376], [6.262, 0.573, 9.61], [5.043, 0.214, 15.57], [9.087, 5.544, 6.252], [0.706, 2.66, 16.268], [3.85, 4.76, 8.618], [2.032, 7.712, 11.591], [0.747, 4.691, 12.102], [5.082, 6.262, 10.572], [1.32, 4.935, 10.626], [6.465, 2.39, 7.4], [7.807, 0.514, 10.105], [0.537, 6.234, 10.002], [7.954, 7.814, 12.26], [7.563, 9.836, 18.941], [7.63, 0.782, 20.36], [4.124, 0.509, 22.479], [7.616, 1.771, 24.058], [9.351, 1.905, 20.661], [7.613, 5.982, 20.305], [2.354, 3.349, 19.176], [5.862, 2.922, 24.487], [2.417, 1.898, 20.615], [5.978, 3.366, 19.03], [9.362, 4.357, 22.956], [2.446, 4.597, 20.809], [4.124, 5.759, 22.473], [9.369, 0.481, 24.432], [0.613, 0.515, 22.474], [4.118, 7.019, 24.055], [0.791, 7.94, 15.038], [5.891, 7.148, 20.478], [9.372, 8.172, 24.485], [7.62, 8.487, 22.672], [4.121, 8.486, 22.666], [9.266, 7.209, 20.439], [7.622, 4.652, 18.793], [4.117, 1.771, 24.058], [3.318, 5.659, 13.655], [4.11, 5.925, 20.325], [0.174, 1.181, 16.621], [0.395, 5.734, 16.869], [7.591, 7.336, 18.477], [0.614, 1.772, 24.057], [2.385, 5.84, 16.69], [0.613, 3.239, 22.665], [0.615, 7.022, 24.052], [5.747, 6.222, 15.681], [9.299, 4.589, 20.766], [9.35, 3.325, 19.14], [5.873, 0.481, 24.43], [4.116, 3.233, 22.663], [2.366, 5.73, 24.417], [9.369, 9.609, 22.958], [7.612, 5.765, 22.474], [2.365, 4.352, 22.953], [7.614, 3.238, 22.667], [0.608, 5.762, 22.472], [5.848, 9.884, 20.832], [9.112, 8.957, 16.852], [2.332, 9.89, 20.795], [9.322, 8.647, 19.008], [4.127, 9.837, 18.932], [2.366, 8.169, 24.483], [4.038, 2.02, 18.676], [4.131, 0.754, 20.397], [5.886, 4.628, 20.772], [5.867, 5.73, 24.431], [4.136, 7.31, 18.666], [5.866, 8.171, 24.488], [2.384, 8.678, 19.115], [5.872, 9.605, 22.961], [7.624, 0.514, 22.476], [0.597, 0.772, 20.379], [5.872, 8.652, 19.132], [5.865, 4.356, 22.957], [2.491, 8.702, 17.05], [9.364, 2.923, 24.485], [2.366, 0.48, 24.425], [7.618, 7.019, 24.059], [2.365, 2.921, 24.483], [2.352, 7.154, 20.398], [9.418, 9.885, 20.742], [0.618, 8.489, 22.661], [9.363, 5.731, 24.427], [2.369, 9.605, 22.958], [0.577, 9.74, 16.088], [0.825, 5.37, 14.635], [4.196, 1.937, 16.459], [3.902, 7.169, 16.467], [0.597, 2.244, 18.979], [6.415, 4.519, 12.902], [9.858, 10.299, 14.384], [5.796, 8.46, 16.961], [1.066, 2.704, 14.672], [7.524, 7.537, 16.217], [2.541, 0.178, 15.189], [6.881, 7.49, 13.444], [5.359, 6.088, 13.576], [7.71, 2.144, 18.798], [0.339, 7.331, 18.217], [2.452, 3.671, 13.451], [4.143, 4.565, 18.842], [0.864, 6.821, 13.244], [5.848, 1.905, 20.483], [10.134, 3.759, 16.78], [3.956, 3.082, 14.688], [9.034, 6.291, 16.094], [0.56, 6.065, 20.394], [0.632, 9.855, 18.775], [5.731, 3.059, 16.993], [0.678, 4.773, 18.756]]}, "run_times": ["melt and quench of 2 cells with the learned potential PET-MAD, 64 runs (170 atoms): 4,447 to 6,312 s each on 4 vCPUs (AMD EPYC).", "r²SCAN relaxation, 128 runs (170 atoms): 335 to 3,341 s each on 16 vCPUs (AMD EPYC, Intel Xeon).", "HSE06 single point, 4 runs (170 atoms): 583 to 734 s each on 16 vCPUs (AMD EPYC)."]}